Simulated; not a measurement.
{"material": "amorphous SiO₂/largely crystalline HfO₂ with an oxide layer of 75% Ta and 25% Al", "family": "dipole layers between amorphous silica and largely crystalline hafnia", "design": {"dopant": "Al", "codopant": "Ta", "share": 75}, "added_cations_1e14_per_cm2": {"Al": 1.81, "Ta": 5.44}, "method": "Learned potentials made this structure. NEP89 quenched the two films, and PET-MAD relaxed them, and then, with every mass set to 25 u, melted the middle of the stack at 5000 K, held it at 3200 K for 4.5 ps, cooled it to 1400 K in 9 ps and then to 100 K, and relaxed it. r²SCAN at 500 eV (PAW, Γ point, dipole correction) then relaxed it for up to 12 steps, towards 0.12 eV/Å. Atoms tagged 0 stayed where the potentials put them, and those tagged 2 moved as one body. The undoped stacks' and crystalline oxides' values were calculated beforehand in the DFT code, with the same PAW files. A threshold shift is the vacuum step of a blank, which is the same stack with a layer of HfO₂, less this stack's.", "check_against_measurements": "This method missed its check: for six elements, differences between mean shifts were 0.32 V off, where 0.25 was allowed and predicting no change gives 0.44. That supports a large change's direction, and not its size. The other quantities are unchecked. Measured with Al alone, in other stacks: +40 mV for each 10¹⁴/cm² (Suarez-Segovia et al., IEEE Electron Device Letters), and +0.12 V for 0.56 nm of its oxide (Zheng et al., IEEE Transactions on Electron Devices, 2022).", "limits": "There is no silicon channel, gate metal or fixed charge, and the layer was put at the interface by hand. The potentials have no explicit long-range electrostatics. PET-MAD's energies favour large dipoles more than r²SCAN's do, so it probably exaggerates differences between layers. The slab's free faces can set its gap. The melt's height is fixed by an assumed volume for each oxide, which the added thickness mostly repeats.", "note": "This is one small glass. Its step scatters from glass to glass by 0.6 to 1.2 V, depending on the layer, so only the mean of many is a prediction. A state's shares are as the DFT code divides it among the atoms, and another division would give other shares.", "zero_of_the_shifts": "The blank only adds HfO₂ to HfO₂, which should shift nothing, yet its vacuum step lies 0.26 ± 0.05 V from that of the stack with no layer, for an unknown cause. So the zero of these shifts is unsure by about that much, and those from the blank were mostly more negative than the measured ones.", "threshold_shift_of_all_cells_V": {"mean": 0.017, "standard_error": 0.079, "cells": 126, "mean_from_the_stack_with_no_layer": 0.278}, "r2SCAN": {"vacuum_step_hafnia_less_silica_eV": -1.328, "slab_gap_eV": 4.09, "highest_filled_state_shares": {"O": 0.95, "Si": 0.05, "Hf": 0.0, "Al": 0.0, "Ta": 0.0}, "lowest_empty_state_shares": {"O": 0.33, "Si": 0.01, "Hf": 0.04, "Al": 0.01, "Ta": 0.62}, "threshold_shift_V": -0.054, "largest_force_left_eV_per_angstrom": 0.533, "dopants": {"Al": {"effective_coordination_number": 4.64, "oxygen_bond_angstrom": 1.854, "share_of_its_oxygens_on_Si": 0.0, "share_of_its_oxygens_on_Hf": 0.9}, "Ta": {"effective_coordination_number": 4.78, "oxygen_bond_angstrom": 1.925, "share_of_its_oxygens_on_Si": 0.34, "share_of_its_oxygens_on_Hf": 0.52}}, "Si_O_Si_bridges": 42, "oxygens_on_one_Si": 12, "O_O_bonds": 0}, "structure_from_the_learned_potentials": {"cell_angstrom": [10.5, 10.5, 30.0], "elements": "O O O O O O O O Si O Si O O O Si O Si O O Si O Si O O Si Si Si O O O Si O O O Si O Si O O O Si O O O O O O O O Si Si Si Si O Si O O O O Si O O Si O Si O Si O O O Si Si Hf O O Hf Hf O O O O Hf O O O O O Hf O Hf O O O O Hf O O Hf O Hf O Hf O O O O O O Hf O O O O Hf Hf Hf O Hf O O Hf O O O Hf O Hf O O O Hf Hf O O Hf O Hf O O O Hf O Hf O Al Al O O O O Ta O O Ta O Ta O O O Ta O Ta O O Ta O O O O O", "tags": "00101010110110110010100000011110010101010110100010100010111100111010101121212222121221211112112121121212221122221211212211212212212211211112121111111111111111111111111111", "positions_angstrom": [[5.346, 7.885, 5.799], [6.791, 5.822, 6.2], [8.406, 8.34, 11.738], [0.037, 2.566, 7.015], [5.888, 5.134, 12.602], [3.437, 4.273, 8.434], [8.599, 5.341, 12.458], [1.665, 0.792, 6.047], [6.214, 0.13, 15.548], [8.677, 0.822, 13.246], [1.586, 2.216, 6.809], [7.324, 4.619, 10.336], [2.491, 8.314, 11.896], [2.336, 8.826, 7.546], [7.359, 0.157, 9.793], [1.986, 3.427, 10.463], [7.77, 0.373, 6.648], [4.191, 5.452, 6.176], [7.37, 3.008, 12.603], [1.474, 7.513, 8.022], [6.056, 0.72, 10.606], [8.383, 5.905, 6.469], [7.542, 0.557, 8.244], [5.347, 9.317, 7.996], [9.937, 8.491, 6.259], [5.214, 8.133, 9.11], [2.143, 9.734, 6.185], [0.598, 4.381, 12.396], [7.004, 9.051, 9.805], [7.239, 7.491, 14.81], [2.387, 9.785, 12.549], [5.153, 6.782, 8.195], [8.458, 3.424, 8.335], [3.259, 3.799, 12.852], [2.932, 2.97, 9.249], [4.293, 9.304, 10.037], [5.375, 6.476, 6.598], [6.084, 8.639, 12.641], [8.534, 5.994, 8.095], [2.65, 5.788, 11.489], [9.028, 3.075, 6.837], [6.26, 1.108, 14.244], [9.845, 5.012, 10.13], [8.937, 9.77, 6.349], [0.262, 6.867, 11.732], [9.098, 7.178, 5.723], [3.725, 9.862, 5.744], [1.899, 6.135, 7.242], [8.722, 0.281, 10.658], [8.52, 4.809, 9.205], [5.887, 7.992, 14.11], [2.922, 4.879, 7.003], [5.168, 9.394, 6.367], [10.449, 7.977, 7.714], [6.849, 8.215, 11.242], [0.84, 8.941, 5.48], [5.8, 7.225, 10.479], [3.5, 0.291, 11.905], [9.765, 8.978, 13.928], [2.116, 4.281, 11.818], [6.382, 10.398, 5.934], [2.355, 1.893, 8.196], [1.775, 7.113, 11.166], [3.996, 1.876, 9.91], [7.615, 1.933, 13.785], [8.192, 1.866, 6.14], [4.422, 0.399, 10.532], [2.261, 3.598, 6.212], [1.725, 7.313, 9.579], [8.988, 4.465, 5.985], [10.028, 5.41, 11.706], [7.247, 4.517, 11.978], [3.955, 2.463, 24.094], [4.094, 0.743, 20.651], [2.666, 4.216, 24.464], [5.477, 7.683, 18.805], [1.29, 4.215, 22.995], [0.168, 9.465, 22.698], [7.948, 5.958, 22.504], [7.942, 9.46, 22.503], [3.898, 4.198, 20.617], [3.952, 9.463, 24.095], [1.907, 7.42, 16.184], [5.421, 5.964, 22.697], [5.106, 7.713, 24.516], [9.205, 4.401, 20.624], [2.694, 9.463, 22.512], [5.37, 4.528, 19.307], [1.921, 7.646, 20.859], [0.226, 4.543, 19.097], [2.05, 1.876, 18.727], [7.912, 7.712, 24.456], [6.772, 9.37, 18.741], [7.696, 10.146, 15.93], [1.289, 7.716, 22.996], [6.754, 7.764, 20.83], [2.661, 0.713, 24.466], [2.746, 9.521, 20.442], [9.35, 7.88, 20.486], [3.958, 5.963, 24.092], [6.753, 0.679, 20.82], [6.541, 4.215, 22.99], [1.519, 0.713, 20.865], [10.352, 7.716, 24.52], [5.108, 4.214, 24.517], [2.664, 7.716, 24.468], [4.293, 6.424, 19.804], [6.742, 4.073, 20.741], [9.2, 9.463, 24.087], [2.698, 5.967, 22.511], [0.17, 2.466, 22.698], [5.416, 9.466, 22.7], [9.362, 0.649, 20.695], [9.202, 2.464, 24.088], [5.563, 0.536, 19.19], [4.637, 2.836, 16.661], [5.104, 0.715, 24.519], [3.035, 2.396, 20.388], [7.911, 0.716, 24.452], [10.351, 0.714, 24.516], [8.771, 8.544, 15.524], [9.486, 9.733, 18.73], [7.914, 4.217, 24.465], [4.761, 2.461, 18.849], [6.534, 0.715, 22.987], [7.944, 2.472, 22.504], [8.122, 9.497, 20.33], [0.173, 5.966, 22.703], [10.355, 4.213, 24.518], [9.288, 3.951, 17.597], [1.287, 0.715, 22.994], [9.202, 5.962, 24.09], [1.414, 9.542, 18.953], [1.672, 6.281, 18.677], [6.536, 7.715, 22.986], [4.102, 4.652, 17.596], [0.085, 7.902, 18.753], [4.338, 9.29, 19.268], [9.853, 7.842, 16.932], [2.696, 2.461, 22.512], [8.15, 6.13, 20.358], [5.418, 2.466, 22.699], [8.423, 2.511, 20.492], [1.494, 4.48, 20.736], [2.746, 5.901, 20.637], [1.529, 2.387, 17.103], [4.644, 6.966, 14.189], [5.257, 3.799, 14.957], [6.551, 3.696, 17.353], [2.985, 5.238, 15.191], [0.23, 0.701, 19.146], [0.837, 10.264, 12.135], [2.627, 9.545, 14.13], [3.28, 8.674, 15.766], [4.262, 7.333, 17.115], [9.47, 9.916, 12.291], [5.599, 0.941, 16.821], [6.743, 6.053, 18.842], [0.034, 1.4, 17.296], [4.383, 4.964, 13.877], [2.909, 2.277, 16.082], [8.106, 2.741, 17.095], [9.573, 6.128, 18.884], [3.08, 9.988, 16.857], [2.651, 5.804, 16.996], [10.282, 2.559, 19.592], [7.688, 1.735, 18.689], [1.408, 4.194, 17.315], [5.315, 9.267, 15.118], [8.189, 2.555, 15.173]]}, "structure_after_r2SCAN": {"cell_angstrom": [10.5, 10.5, 30.0], "elements": "O O O O O O O O Si O Si O O O Si O Si O O Si O Si O O Si Si Si O O O Si O O O Si O Si O O O Si O O O O O O O O Si Si Si Si O Si O O O O Si O O Si O Si O Si O O O Si Si Hf O O Hf Hf O O O O Hf O O O O O Hf O Hf O O O O Hf O O Hf O Hf O Hf O O O O O O Hf O O O O Hf Hf Hf O Hf O O Hf O O O Hf O Hf O O O Hf Hf O O Hf O Hf O O O Hf O Hf O Al Al O O O O Ta O O Ta O Ta O O O Ta O Ta O O Ta O O O O O", "tags": "00101010110110110010100000011110010101010110100010100010111100111010101121212222121221211112112121121212221122221211212211212212212211211112121111111111111111111111111111", "positions_angstrom": [[5.346, 7.885, 5.799], [6.791, 5.822, 6.2], [8.444, 8.381, 11.69], [0.037, 2.566, 7.015], [5.798, 5.136, 12.442], [3.437, 4.273, 8.434], [8.51, 5.431, 12.386], [1.665, 0.792, 6.047], [6.13, 0.339, 15.154], [8.856, 1.021, 13.162], [1.586, 2.216, 6.809], [7.255, 4.739, 10.223], [2.51, 8.301, 11.921], [2.336, 8.826, 7.546], [7.347, 0.164, 9.777], [1.913, 3.458, 10.39], [7.77, 0.373, 6.648], [4.191, 5.452, 6.176], [7.395, 3.044, 12.263], [1.474, 7.513, 8.022], [6.039, 0.703, 10.578], [8.383, 5.905, 6.469], [7.542, 0.557, 8.244], [5.347, 9.317, 7.996], [9.937, 8.491, 6.259], [5.214, 8.133, 9.11], [2.143, 9.734, 6.185], [0.511, 4.381, 12.374], [7.031, 9.056, 9.75], [7.138, 7.649, 14.767], [2.385, 9.798, 12.525], [5.153, 6.782, 8.195], [8.458, 3.424, 8.335], [3.153, 3.702, 12.773], [2.932, 2.97, 9.249], [4.271, 9.298, 10.013], [5.375, 6.476, 6.598], [6.108, 8.75, 12.539], [8.534, 5.994, 8.095], [2.627, 5.77, 11.561], [9.028, 3.075, 6.837], [6.28, 1.106, 13.733], [9.83, 5.0, 10.133], [8.937, 9.77, 6.349], [0.258, 6.876, 11.717], [9.098, 7.178, 5.723], [3.725, 9.862, 5.744], [1.899, 6.135, 7.242], [8.7, 0.33, 10.632], [8.52, 4.809, 9.205], [5.806, 8.116, 13.996], [2.922, 4.879, 7.003], [5.168, 9.394, 6.367], [10.449, 7.977, 7.714], [6.893, 8.251, 11.197], [0.84, 8.941, 5.48], [5.825, 7.254, 10.465], [3.508, 0.284, 11.892], [9.69, 9.091, 13.895], [2.018, 4.247, 11.785], [6.382, 10.398, 5.934], [2.355, 1.893, 8.196], [1.78, 7.113, 11.18], [3.98, 1.887, 9.928], [7.612, 2.024, 13.488], [8.192, 1.866, 6.14], [4.413, 0.389, 10.521], [2.261, 3.598, 6.212], [1.745, 7.298, 9.584], [8.988, 4.465, 5.985], [9.973, 5.447, 11.698], [7.191, 4.594, 11.844], [3.443, 2.666, 23.714], [3.556, 0.977, 20.23], [2.154, 4.419, 24.084], [5.219, 7.892, 18.582], [0.777, 4.417, 22.614], [-0.345, 9.668, 22.318], [7.435, 6.161, 22.124], [7.429, 9.662, 22.123], [3.447, 4.395, 20.221], [3.439, 9.666, 23.715], [1.834, 7.729, 16.233], [4.908, 6.166, 22.317], [4.594, 7.916, 24.136], [8.751, 4.552, 20.305], [2.181, 9.666, 22.132], [4.959, 4.761, 18.907], [1.276, 7.92, 20.379], [-0.207, 4.614, 18.781], [1.48, 2.435, 18.34], [7.399, 7.914, 24.076], [6.37, 9.633, 18.36], [7.562, 10.37, 15.708], [0.776, 7.918, 22.616], [6.339, 7.973, 20.461], [2.148, 0.916, 24.086], [2.298, 9.756, 20.086], [8.902, 8.092, 20.235], [3.445, 6.166, 23.712], [6.238, 0.87, 20.453], [6.028, 4.417, 22.609], [1.016, 0.956, 20.458], [9.84, 7.918, 24.14], [4.595, 4.416, 24.137], [2.151, 7.919, 24.088], [3.924, 6.577, 19.43], [6.24, 4.222, 20.372], [8.688, 9.666, 23.707], [2.185, 6.17, 22.131], [-0.343, 2.668, 22.318], [4.904, 9.668, 22.319], [8.851, 0.838, 20.338], [8.69, 2.667, 23.708], [5.043, 0.684, 18.828], [4.137, 2.953, 16.343], [4.591, 0.917, 24.139], [2.518, 2.657, 20.016], [7.398, 0.918, 24.072], [9.838, 0.917, 24.136], [8.646, 8.72, 15.473], [9.108, 9.838, 18.44], [7.401, 4.419, 24.085], [4.272, 2.614, 18.434], [6.021, 0.918, 22.607], [7.432, 2.675, 22.124], [7.664, 9.706, 19.987], [-0.34, 6.169, 22.323], [9.842, 4.415, 24.138], [8.711, 4.115, 17.385], [0.774, 0.917, 22.614], [8.689, 6.165, 23.71], [1.074, 9.856, 18.511], [1.454, 6.099, 18.504], [6.024, 7.918, 22.606], [3.54, 4.813, 17.232], [-0.182, 8.096, 18.682], [4.026, 9.344, 19.27], [9.778, 7.908, 16.768], [2.183, 2.664, 22.132], [7.792, 6.318, 20.042], [4.905, 2.668, 22.319], [7.883, 2.698, 20.127], [1.019, 4.496, 20.462], [2.334, 5.963, 20.172], [0.981, 2.601, 16.639], [4.601, 7.062, 13.975], [4.959, 4.0, 14.788], [5.995, 4.01, 17.111], [2.671, 5.515, 14.796], [-0.246, 0.896, 18.783], [0.862, 10.253, 12.038], [2.572, 9.667, 14.12], [3.28, 8.941, 15.816], [4.404, 7.694, 16.74], [9.494, 9.993, 12.239], [5.492, 1.362, 16.253], [6.426, 6.221, 18.535], [-0.379, 1.493, 16.924], [4.218, 5.117, 13.594], [2.41, 2.451, 15.701], [7.489, 2.987, 16.773], [9.329, 6.312, 18.696], [3.364, 10.327, 16.912], [2.078, 5.805, 16.57], [9.717, 2.697, 19.238], [7.152, 1.924, 18.328], [0.722, 4.433, 16.668], [5.213, 9.471, 14.859], [7.871, 2.813, 14.886]]}, "run_times": ["melt and quench of 2 cells with the learned potential PET-MAD, 64 runs (170 atoms): 2,696 to 5,265 s each on 4 vCPUs (AMD EPYC, Intel Xeon).", "r²SCAN relaxation, 128 runs (170 atoms): 122 to 1,030 s each on 16 vCPUs (AMD EPYC, Intel Xeon).", "HSE06 single point, 4 runs (170 atoms): 577 to 1,175 s each on 16 vCPUs (Intel Xeon)."]}